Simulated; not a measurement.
{"formula": "Mg2InIrO6", "space_group": "R3", "property": "electronic permittivity and Born charges", "method": {"name": "HSE06 perturbation theory, with the ions held, on the structure from r²SCAN, in its magnetic order and averaged over that order's domains", "program": "dft", "known_error": "In our tests of HSE06 on 15 magnetic insulators, beside four in which it gave no value or didn't finish, the electronic permittivity was typically 6% from the measured one, and no crystal's mean error was much over 10%, except in two compounds of Eu, whose values were 20 and 51% too high, but no tested crystal had a moment on a 4d or 5d metal."}, "notes": ["The indices and the reflectance, at normal incidence, hold well below the gap and above the vibrations, and the polarisability is by Clausius and Mossotti's relation. A single permittivity is a mean over directions, and the single index and the reflectance follow from the mean electronic permittivity. The principal indices are listed lowest first, and the birefringence is their spread.", "Tensors have x along a and y in the plane of a and b, and a Born tensor is that of the atom at its site's listed position, with a row for each direction of the field. An element's sites are numbered in the structure's order.", "The structure's stability wasn't tested in HSE06.", "The values leave out spin–orbit coupling.", "The remaining notes are on the crystal's structure and ground state.", "The magnetic orders were compared without spin–orbit coupling, which is strong on Ir, and can change which is lowest.", "r²SCAN can choose the wrong magnetic order, or give one to a crystal that really has none."], "caution": "Some of these results are doubtful; see the notes after them.", "structure": {"cell": {"a": 5.22, "c": 14.03}, "sites": [["Mg", "3a", 0, 0, 0], ["Mg", "3a", 0, 0, 0.4927], ["In", "3a", 0, 0, 0.209], ["Ir", "3a", 0, 0, 0.6963], ["O", "9b", 0.0121, 0.7154, 0.6049], ["O", "9b", 0.0256, 0.3394, 0.7658]], "relaxed_in": "r²SCAN", "starting_structure": "a calculated one from the Alexandria database"}, "values": {"electronic_permittivity": 5.23, "refractive_index": 2.29, "principal_refractive_indices": [2.273, 2.293, 2.293], "birefringence": 0.021, "reflectance_below_the_gap": 0.153, "electronic_polarisability_Å3_per_formula_unit": 15.4, "electronic_permittivity_tensor": [[5.26, 0, 0], [0, 5.26, 0], [0, 0, 5.16]], "born_charges_e": [{"site": "Mg1", "mean": 2.06, "tensor": [[2.46, -0.17, 0], [0.17, 2.46, 0], [0, 0, 1.28]]}, {"site": "Mg2", "mean": 2.23, "tensor": [[1.99, 0.51, 0], [-0.51, 1.99, 0], [0, 0, 2.7]]}, {"site": "In", "mean": 4.1, "tensor": [[3.97, -0.94, 0], [0.94, 3.97, 0], [0, 0, 4.35]]}, {"site": "Ir", "mean": 5.11, "tensor": [[5.28, 0.71, 0], [-0.71, 5.28, 0], [0, 0, 4.77]]}, {"site": "O1", "mean": -2.19, "tensor": [[-1.8, 0.47, 0.24], [0.45, -2.49, -0.93], [0.18, -0.99, -2.27]]}, {"site": "O2", "mean": -2.31, "tensor": [[-1.78, 0.47, 0.37], [0.55, -3.07, -1.09], [0.53, -1.1, -2.1]]}]}, "ground_state": {"method": "r²SCAN", "program": "dft", "energy_above_hull_meV_per_atom": 74, "magnetic_order": "antiferromagnetic"}, "notes_on_the_results": {"notes": ["Where the gap without exact exchange is narrow or closed, as it is here, HSE06's electronic permittivity can be far off.", "The remaining notes are on the crystal's structure and ground state.", "In its magnetic order, a distortion strains the crystal by up to 0.8% and shifts atoms by up to 0.05 Å, which is averaged out in the structure that is given.", "Without a U, the gap in r²SCAN of a compound with moments on an open d shell can be several times too narrow.", "By the formula's charges, its Ir has four 5d electrons, and in an octahedron spin–orbit coupling usually leaves such an ion with no moment (J = 0). So the real crystal may well have no moments on Ir, and no order of them. In our tests K₂OsBr₆ and Ba₂YIrO₆ kept their moments even with the coupling, though both are really non-magnetic (Warzanowski et al., doi:10.1103/PhysRevB.108.125120, 2023; and Hammerath et al., arXiv:1707.06027, 2017)."]}, "run_times": {"this_property": ["HSE06 single point (20 atoms, 40 k-points, spin-polarised): 1.9 min on 16 vCPUs (Intel Xeon).", "HSE06 DFPT permittivity and Born charges with their ground state (20 atoms, 40 k-points, further k-points of its own for the field's response, spin-polarised): 31 min on 32 vCPUs (Intel Xeon).", "Together these used 17 vCPU-hours."]}}